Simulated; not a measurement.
{"formula": "RuO2", "space_group": "Pa-3", "property": "the elastic constants, and the bulk, shear and Young's moduli", "method": {"name": "small strains, starting from the crystal as relaxed in revTPSS", "program": "VASP 6.6.1", "run_in": "revTPSS", "as_run": ["VASP strained the relaxed crystal, in revTPSS."], "in_general": "The cell is strained slightly along each independent direction, its atoms are relaxed, and the elastic constants are read from the stresses, in the ground state's own method and magnetic order. The moduli are Hill's means for a dense polycrystal at 0 K. They say how a perfect crystal gives at first, and nothing of when it yields or breaks. Our DFT code, VASP or ABINIT gives the forces and stresses, and our own scripts fit the constants to them. Outside our DFT code they also relax the atoms, and they correct VASP's stress for its cutoff."}, "notes": ["VASP strained the relaxed crystal, in revTPSS."], "values": {"bulk_modulus_in_GPa": 302, "shear_modulus_in_GPa": 152, "Young's_modulus_in_GPa": 390}, "structure": {"cell": {"a": 4.846}, "sites": [["Ru", "4a", 0, 0, 0], ["O", "8c", 0.3515, 0.3515, 0.3515]], "relaxed_in": "revTPSS", "starting_structure": "a calculated one from the Materials Project"}, "notes_on_the_results": {"notes": ["Elastic constants in GPa (atoms relaxed under strains of about 2%): C₁₁ = 482, C₁₂ = 212, C₄₄ = 164.", "A polycrystal, by Hill's mean: bulk modulus 302 GPa, shear modulus 152 GPa, Young's modulus 390 GPa, Poisson's ratio 0.29."]}, "run_times": {"this_calculation": ["The learned potential PET-OMat, finite-difference Hessian to precondition DFT's relaxation, 2 runs (12 atoms): 8 to 9 s each on 4 vCPUs (AMD EPYC).", "VASP, revTPSS relaxation in a fixed cell for the elastic constants, 2 runs (12 atoms, 12×12×12 k-mesh, 3 steps): 17 to 26 min each on 32 vCPUs (AMD EPYC).", "Together these used 23 vCPU-hours."]}}